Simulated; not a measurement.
{"formula": "Bi3TeO7", "space_group": "C222_1", "property": "Bader charges", "method": {"name": "r²SCAN, with Bader's analysis of the density", "program": "our DFT code", "known_error": "In our tests on over 100 crystals, our DFT code's and VASP's mean charges of an element differed by 0.01 e in the median, and by about 0.3 e at most, in perchlorates, where our DFT code's match a calculation with all the electrons."}, "notes": ["Sites are numbered by element in the order of the structure's list, and are given only where an element's atoms differ by 0.05 e or more.", "A Bader charge is not an oxidation state: in a salt it's usually smaller, and in an alloy it also counts how the atoms share the space.", "Our own script averages the atoms' charges, and gives any maximum of the density on a bond between two like atoms of a non-metal or metalloid to those atoms.", "Electrons between the atoms, as in an electride, count as an atom's unless the density has a maximum there.", "The values leave out spin–orbit coupling."], "values": {"mean_charges_e": {"Bi": 1.96, "Te": 2.87, "O": -1.25}, "charges_of_unlike_sites_e": {"O1": -1.28, "O2": -1.23, "O3": -1.27, "O4": -1.26, "O5": -1.23}, "mean_basin_volumes_Å3": {"Bi": 18.6, "Te": 11.2, "O": 14.5}}, "structure": {"cell": {"a": 7.931, "b": 10.955, "c": 7.758}, "sites": [["Bi", "4a", 0.0399, 0, 0], ["Bi", "8c", 0.2386, 0.2568, 0.7559], ["Te", "4a", 0.5036, 0, 0], ["O", "4b", 0, 0.1306, 0.25], ["O", "4b", 0, 0.5515, 0.25], ["O", "4b", 0, 0.8583, 0.25], ["O", "8c", 0.1711, 0.37, 0.0429], ["O", "8c", 0.2096, 0.3831, 0.4597]], "relaxed_in": "r²SCAN", "starting_structure": "a calculated one from the Alexandria database"}, "ground_state": {"method": "r²SCAN", "program": "our DFT code", "energy_above_hull_meV_per_atom": 136, "magnetic_order": "none"}, "notes_on_the_results": {"notes": ["The remaining notes are on the crystal's structure and ground state.", "The ground state's Fermi level lies about 0.5 eV above a gap of about 0.7 eV, with 2 electrons between them for every 22 atoms."]}, "run_times": {"this_property": ["Our DFT code, r²SCAN single point with Bader charges (22 atoms, 300 k-points): 36 s on 16 vCPUs (AMD EPYC)."]}}